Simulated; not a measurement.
{"formula": "Cu2CoF9", "space_group": "C2/m", "property": "a calculation that gave no result", "of": {"calculation": "a fit to the energies of spin orders", "settings": {"transition": "Néel"}}, "method": {"name": "a fit to the energies of spin orders, for the crystal as relaxed in r²SCAN+U (U = 2.3 eV on Co)", "program": "The DFT code for the ground state"}, "notes": ["Those differ slightly, which adds to the error of any difference between the runs, and can by itself fail a check.", "The remaining notes are on the crystal's structure and ground state.", "r²SCAN+U can choose the wrong magnetic order, or give one to a crystal that really has none.", "With a U, an order of the d orbitals can distort a crystal far more than it really does."], "caution": "The crystal's structure or ground state is in some doubt; see the notes after the results.", "structure": {"cell": {"a": 9.177, "b": 5.326, "c": 6.467, "beta": 90.49}, "sites": [["Cu", "4i", 0.334, 0, 0.6647], ["Co", "2a", 0, 0, 0], ["F", "2d", 0, 0.5, 0.5], ["F", "4f", 0.25, 0.25, 0.5], ["F", "4i", 0.1714, 0, 0.8357], ["F", "8j", 0.08, 0.2518, 0.1676]], "relaxed_in": "r²SCAN+U (U = 2.3 eV on Co)", "starting_structure": "a calculated one, made by putting other elements into a structure from the Materials Project or the Crystallography Open Database and relaxing it with the learned potential PET-OMat"}, "ground_state": {"method": "r²SCAN+U", "program": "dft", "energy_above_hull_meV_per_atom": 36, "magnetic_order": "antiferromagnetic"}, "notes_on_the_results": {"notes": ["The calculation in r²SCAN+U (U = 2.3 eV on Co) gave no ordering temperature. The couplings were to be fitted to the energies of collinear orders. 13 runs were made, in cells of up to 48 atoms, of which 4 are left out, for moments that changed their sizes or directions. The k-meshes have 16 to 32 points. That leaves too few to fix the couplings, so there are no values. Spins that turn over or change size with their order don't follow a Heisenberg model.", "The remaining notes are on the crystal's structure and ground state.", "The crystal's structure is within 0.1 Å of space group P-3m1.", "The crystal's relaxation began in space group P-3m1 with 12 atoms in the primitive cell, and didn't keep that symmetry.", "The crystal has moments on Cu, which has no U, and in our tests on such compounds the gap in r²SCAN+U was typically a third of HSE06's."]}, "run_times": {"this_calculation": ["r²SCAN+U single point, 4 runs (24 atoms, 32 k-points, spin-polarised): 21 to 49 s each on 4 vCPUs (AMD EPYC), summing to 2.1 min.", "r²SCAN+U single point, 5 runs (48 atoms, 16 k-points, spin-polarised): 24 to 34 s each on 16 vCPUs, summing to 2.3 min.", "r²SCAN+U single point, 2 runs (24 atoms, 32 k-points, spin-polarised): 6.0 to 6.7 min each on 4 vCPUs (AMD EPYC).", "r²SCAN+U single point, 2 runs (48 atoms, 16 k-points, spin-polarised): 8.4 to 11 min each on 16 vCPUs (AMD EPYC).", "Together these used 6.7 vCPU-hours."]}}